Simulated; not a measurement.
{"formula": "Ba2InWO6", "space_group": "I4/mmm", "property": "refractive index and optical absorption", "method": {"name": "r²SCAN+U by independent particles, moved to HSE06's gap, without excitons, local fields, phonons or spin–orbit coupling", "program": "dft", "known_error": "We have no test on magnets, and in our tests on 54 other crystals with direct gaps over 1.2 eV, it missed the refractive index measured below the gap by 3% on average."}, "notes": ["Those differ slightly, which adds to the error of any difference between the runs, and can by itself fail a check.", "In a magnet one shift for all transitions is crude, and those within an ion's own shell, which colour many such crystals, are missing. If p, d or f levels of W form a band edge, spin–orbit coupling mixes them, which can brighten a weak or forbidden transition, though not one that parity forbids, and can shrink the spread between polarisations.", "Spin–orbit coupling, which is left out, may change the gap and this spectrum.", "The onsets share the error of HSE06's gap. In our one test on a magnet of a 4d or 5d metal HSE06's gap was about 2 eV wider than the measured one, and in 44 magnetic insulators of 3d metals it missed by 0.7 eV on average.", "The remaining notes are on the crystal's structure and ground state.", "The gap in r²SCAN+U may be too narrow, but a U on Mo or W can also open a gap in a crystal that is really a metal.", "The magnetic orders were compared without spin–orbit coupling, which is strong on W, and can change which is lowest.", "r²SCAN+U can choose the wrong magnetic order, or give one to a crystal that really has none.", "A U can give moments to a compound with one d electron that really has none, as it does the metal SrVO₃, and VO₂, whose ions really pair."], "caution": "Some of these results are doubtful; see the notes after them.", "values": {"refractive_index_at_long_wavelengths": 2.15, "electronic_permittivity": 4.63, "refractive_index_at_589_nm": 2.22, "refractive_index_at_589_nm_by_polarisation": {"across c": 2.21, "along c": 2.24}, "birefringence_at_long_wavelengths": 0.045, "birefringence_at_589_nm": 0.034, "abbe_number": null, "onset_of_direct_absorption_at_1_per_μm_eV": 2.92, "onset_above_band_gap_eV": 1.41, "onset_of_direct_absorption_at_10_per_μm_eV": 3.0, "direct_absorption_at_589_nm_per_μm": 0.054, "efficiency_of_an_ideal_solar_cell_0.5_μm_thick_by_direct_absorption_percent": 3.9}, "structure": {"cell": {"a": 5.896, "c": 8.173}, "sites": [["Ba", "4d", 0, 0.5, 0.25], ["In", "2a", 0, 0, 0], ["W", "2b", 0, 0, 0.5], ["O", "4e", 0, 0, 0.2661], ["O", "8h", 0.2577, 0.2577, 0]], "relaxed_in": "r²SCAN+U (U = 3 eV on W)", "starting_structure": "a calculated one from the Alexandria database"}, "ground_state": {"method": "r²SCAN+U", "program": "dft", "energy_above_hull_meV_per_atom": 22, "magnetic_order": "antiferromagnetic"}, "notes_on_the_results": {"notes": ["Every transition is moved up by 0.05 eV, which makes the least direct gap 1.52 eV, as in HSE06. That is also its band gap, to within 0.02 eV.", "The transition across r²SCAN+U's least direct gap is forbidden or nearly so: its Kane energy 2|p|²/m is under 0.01 eV. No transition at that point up to 3.0 eV higher has a mean Kane energy of 1 eV.", "Direct absorption that is under 1 per μm, but can still matter in a thick piece, begins at the least direct gap of 1.52 eV.", "Some polarisation reaches 1 per μm at 2.91 eV, but from 3.24 to 4.08 eV none does, and only at 4.20 eV do they all. By axis, it is first reached at 2.91 eV across c and 4.08 eV along c. In between, the strongest absorption falls back to 0.52 per μm, at 3.33 eV.", "Up to 9 eV, the mean ε₂, smoothed, has peaks of 0.79 at 3.0 eV and 5.4 at 6.1 eV.", "Light of 589 nm lies above the direct gap, so the index there is the real part of a complex one, which we haven't tested and which can change fast with the wavelength. The mean index rises by 0.0628 from 656 to 486 nm, for an Abbe number of 19.5, which doesn't count, since the crystal absorbs at or near those wavelengths.", "Sunlight (AM1.5G) offers 28.7 mA/cm² above the band gap of 1.51 eV, of which a film 500 nm thick on a mirror, with no reflection at its front, absorbs 3.6. With only the radiative loss of a perfect absorber with that gap, a film's efficiency would be 3.9%.", "The order of its spins splits polarisations that the given structure makes alike, so the spread of the onsets is unsure, and the birefringence may owe something to that order.", "A weaker band lies below the main absorption, and the onset at 1 per μm may be either's.", "HSE06 can hold up moments and open a false gap in a compound of a 4d or 5d metal that is really a metal, as many ruthenates and molybdates are."]}, "run_times": {"this_property": ["HSE06 single point (20 atoms, 32 k-points, spin-polarised): 24 s on 16 vCPUs (AMD EPYC).", "PBEsol+U single point, 2 runs (20 atoms, 8 k-points, spin-polarised): 7 s each on 4 vCPUs (AMD EPYC).", "PBEsol+U search for the lowest filling of the orbitals (20 atoms, 8 k-points, spin-polarised, light settings): 30 s on 4 vCPUs (AMD EPYC).", "HSE06 single point (20 atoms, 32 k-points, spin-polarised): 2.1 min on 16 vCPUs (AMD EPYC).", "r²SCAN+U single point with independent-particle optics, 2 runs (20 atoms, 192 k-points, spin-polarised): 55 s (1 k-point for the optics, 57 empty bands) and 17 min (91 empty bands) on 16 vCPUs (AMD EPYC).", "Together these used 5.6 vCPU-hours."]}}